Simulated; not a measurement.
{"formula": "FeInF5", "space_group": "Immm", "property": "band gap", "method": {"name": "HSE06, without phonons or spin–orbit coupling", "program": "dft", "known_error": "In our tests on 44 magnetic insulators of 3d metals, HSE06 missed the measured gap, mostly an edge of absorption, by 0.7 eV on average, and was usually too wide."}, "notes": ["Whether the gap is direct is judged in the zone of the magnetic cell, which is twice as large as the crystal's primitive cell and folds its bands.", "Excitations within a partly filled d shell can absorb light far below this gap.", "HSE06 with spin–orbit coupling isn't set up here for magnets.", "Spin–orbit coupling, which is left out, may change this gap.", "The remaining notes are on the crystal's structure and ground state.", "r²SCAN+U can choose the wrong magnetic order, or give one to a crystal that really has none."], "values": {"band_gap_eV": 3.12, "gap_type": "direct", "least_direct_gap_eV": 3.12, "band_gap_with_spin_orbit_eV": null, "sizes_of_the_largest_moments_within_atomic_spheres_μB": {"Fe": 3.38}}, "structure": {"cell": {"a": 4.01, "b": 6.6, "c": 7.988}, "sites": [["Fe", "2a", 0, 0, 0], ["In", "2c", 0.5, 0.5, 0], ["F", "2d", 0.5, 0, 0.5], ["F", "4h", 0, 0.3127, 0.5], ["F", "4i", 0, 0, 0.2383]], "relaxed_in": "r²SCAN+U (U = 2.5 eV on Fe)", "starting_structure": "a calculated one from the Alexandria database"}, "ground_state": {"method": "r²SCAN+U", "program": "dft", "energy_above_hull_meV_per_atom": 88, "band_gap_eV": 2.48, "magnetic_order": "antiferromagnetic"}, "run_times": {"this_property": ["HSE06 single point with band energies (14 atoms, 45 k-points, bands at 5 k-points, spin-polarised): 30 s on 16 vCPUs (AMD EPYC)."]}}